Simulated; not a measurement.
{"series": "Ions by the loss of Me from MMe3(NMe2), in the gas", "what_changes": "the central atom, M", "about": "These values are gathered from the members' own records, and the series may have further members that aren't given here. A pair of members is compared in the methods that have both. The methods disagree on it if two put it in opposite orders, each by more than any stated margin, and it's otherwise too close to tell if one is within that margin. Signs are counted likewise. A percentage is null where the mean size is within the margin. Agreement between methods doesn't show that they're right.", "quantities": [{"quantity": "the threshold at 0 K of dissociative attachment, with the electron on what is lost, in eV", "methods_and_checks": ["A threshold is the least energy that an electron has to bring for the parts at rest, with no barrier or resonance calculated, and a negative one means that the step gives out energy. Single points in PySCF, in a triple-zeta basis with diffuse functions (quadruple zeta for CCSD(T)), on ωB97X-D3(BJ) structures, with a shared spin–orbit shift and, unless the value is vertical, zero-point energy. A member may never have been made. Each ion has the lowest form that any start reached. Other isomers weren't searched for, and may lie lower. Thresholds of attachment aren't checked against measurements."], "members": [{"member": "e⁻ + SiMe3(NMe2) → SiMe2(NMe2) + CH3⁻", "ωB97M-V": 3.89, "PBE0-D3(BJ)": 3.77, "r²SCAN-D4": 3.65, "B2GP-PLYP-D3(BJ)": 3.82, "CCSD(T)": 3.8}, {"member": "e⁻ + GeMe3(NMe2) → GeMe2(NMe2) + CH3⁻", "ωB97M-V": 3.24, "PBE0-D3(BJ)": 3.24, "r²SCAN-D4": 3.09, "B2GP-PLYP-D3(BJ)": 3.29, "CCSD(T)": 3.28}, {"member": "e⁻ + SnMe3(NMe2) → SnMe2(NMe2) + CH3⁻", "ωB97M-V": 2.78, "PBE0-D3(BJ)": 2.77, "r²SCAN-D4": 2.58, "B2GP-PLYP-D3(BJ)": 2.79, "CCSD(T)": 2.79}], "agreement": {"margin": 0.05, "all methods": {"on_each_member's_sign": {"agree": 3, "disagree": 0}, "on_each_pair's_order": {"agree": 3, "disagree": 0}}, "PBE0-D3(BJ) against ωB97M-V": {"on_each_member's_sign": {"agree": 3, "disagree": 0}, "on_each_pair's_order": {"agree": 3, "disagree": 0}, "mean_difference": -0.0433, "mean_absolute_difference_as_percent_of_the_mean_size": 1.3, "mean_absolute_difference_in_changes_between_members_as_percent_of_their_mean_size": 10.8}, "r²SCAN-D4 against ωB97M-V": {"on_each_member's_sign": {"agree": 3, "disagree": 0}, "on_each_pair's_order": {"agree": 3, "disagree": 0}, "mean_difference": -0.197, "mean_absolute_difference_as_percent_of_the_mean_size": 6.0, "mean_absolute_difference_in_changes_between_members_as_percent_of_their_mean_size": 8.1}, "B2GP-PLYP-D3(BJ) against ωB97M-V": {"on_each_member's_sign": {"agree": 3, "disagree": 0}, "on_each_pair's_order": {"agree": 3, "disagree": 0}, "mean_difference": -0.00333, "mean_absolute_difference_as_percent_of_the_mean_size": 1.3, "mean_absolute_difference_in_changes_between_members_as_percent_of_their_mean_size": 10.8}, "CCSD(T) against ωB97M-V": {"on_each_member's_sign": {"agree": 3, "disagree": 0}, "on_each_pair's_order": {"agree": 3, "disagree": 0}, "mean_difference": -0.0133, "mean_absolute_difference_as_percent_of_the_mean_size": 1.4, "mean_absolute_difference_in_changes_between_members_as_percent_of_their_mean_size": 11.7}}}, {"quantity": "the threshold at 0 K of dissociative ionisation, in eV", "methods_and_checks": ["A threshold is the least energy that an electron has to bring for the parts at rest, with no barrier or resonance calculated, and a negative one means that the step gives out energy. Single points in PySCF, in a triple-zeta basis with diffuse functions (quadruple zeta for CCSD(T)), on ωB97X-D3(BJ) structures, with a shared spin–orbit shift and, unless the value is vertical, zero-point energy. A member may never have been made. Each ion has the lowest form that any start reached. Other isomers weren't searched for, and may lie lower. The check that follows covers only the members that are marked as within it. On 16 measured thresholds of dissociative ionisation (of halomethanes, three hydrides and three carbonyls), ωB97M-V is off by a mean of 0.25 eV (2.1%), which passes the limit of 3% that was set beforehand, as do its trends."], "members": [{"member": "e⁻ + SiMe3(NMe2) → SiMe2(NMe2)⁺ + CH3 + 2 e⁻", "ωB97M-V": 9.25, "PBE0-D3(BJ)": 9.18, "r²SCAN-D4": 9.04, "B2GP-PLYP-D3(BJ)": 9.13, "CCSD(T)": 9.29}, {"member": "e⁻ + GeMe3(NMe2) → GeMe2(NMe2)⁺ + CH3 + 2 e⁻", "ωB97M-V": 8.98, "PBE0-D3(BJ)": 8.88, "r²SCAN-D4": 8.75, "B2GP-PLYP-D3(BJ)": 8.87, "CCSD(T)": 9.0}, {"member": "e⁻ + SnMe3(NMe2) → SnMe2(NMe2)⁺ + CH3 + 2 e⁻", "ωB97M-V": 8.85, "PBE0-D3(BJ)": 8.7, "r²SCAN-D4": 8.55, "B2GP-PLYP-D3(BJ)": 8.68, "CCSD(T)": 8.81}], "agreement": {"margin": 0.05, "all methods": {"on_each_member's_sign": {"agree": 3, "disagree": 0}, "on_each_pair's_order": {"agree": 3, "disagree": 0}}, "PBE0-D3(BJ) against ωB97M-V": {"on_each_member's_sign": {"agree": 3, "disagree": 0}, "on_each_pair's_order": {"agree": 3, "disagree": 0}, "mean_difference": -0.107, "mean_absolute_difference_as_percent_of_the_mean_size": 1.2, "mean_absolute_difference_in_changes_between_members_as_percent_of_their_mean_size": 20.0}, "r²SCAN-D4 against ωB97M-V": {"on_each_member's_sign": {"agree": 3, "disagree": 0}, "on_each_pair's_order": {"agree": 3, "disagree": 0}, "mean_difference": -0.247, "mean_absolute_difference_as_percent_of_the_mean_size": 2.7, "mean_absolute_difference_in_changes_between_members_as_percent_of_their_mean_size": 22.5}, "B2GP-PLYP-D3(BJ) against ωB97M-V": {"on_each_member's_sign": {"agree": 3, "disagree": 0}, "on_each_pair's_order": {"agree": 3, "disagree": 0}, "mean_difference": -0.133, "mean_absolute_difference_as_percent_of_the_mean_size": 1.5, "mean_absolute_difference_in_changes_between_members_as_percent_of_their_mean_size": 15.0}, "CCSD(T) against ωB97M-V": {"on_each_member's_sign": {"agree": 3, "disagree": 0}, "on_each_pair's_order": {"agree": 3, "disagree": 0}, "mean_difference": 0.00667, "mean_absolute_difference_as_percent_of_the_mean_size": 0.4, "mean_absolute_difference_in_changes_between_members_as_percent_of_their_mean_size": 20.0}}}, {"quantity": "the threshold at 0 K of dissociative attachment, with the electron on what remains, in eV", "methods_and_checks": ["A threshold is the least energy that an electron has to bring for the parts at rest, with no barrier or resonance calculated, and a negative one means that the step gives out energy. Single points in PySCF, in a triple-zeta basis with diffuse functions (quadruple zeta for CCSD(T)), on ωB97X-D3(BJ) structures, with a shared spin–orbit shift and, unless the value is vertical, zero-point energy. A member may never have been made. Each ion has the lowest form that any start reached. Other isomers weren't searched for, and may lie lower. Thresholds of attachment aren't checked against measurements."], "members": [{"member": "e⁻ + SiMe3(NMe2) → SiMe2(NMe2)⁻ + CH3", "ωB97M-V": 3.03, "PBE0-D3(BJ)": 3.0, "r²SCAN-D4": 2.86, "B2GP-PLYP-D3(BJ)": 3.02, "CCSD(T)": 2.97}, {"member": "e⁻ + GeMe3(NMe2) → GeMe2(NMe2)⁻ + CH3", "ωB97M-V": 1.97, "PBE0-D3(BJ)": 2.0, "r²SCAN-D4": 1.78, "B2GP-PLYP-D3(BJ)": 2.0, "CCSD(T)": 2.0}, {"member": "e⁻ + SnMe3(NMe2) → SnMe2(NMe2)⁻ + CH3", "ωB97M-V": 1.12, "PBE0-D3(BJ)": 1.11, "r²SCAN-D4": 0.87, "B2GP-PLYP-D3(BJ)": 1.06, "CCSD(T)": 1.08}], "agreement": {"margin": 0.05, "all methods": {"on_each_member's_sign": {"agree": 3, "disagree": 0}, "on_each_pair's_order": {"agree": 3, "disagree": 0}}, "PBE0-D3(BJ) against ωB97M-V": {"on_each_member's_sign": {"agree": 3, "disagree": 0}, "on_each_pair's_order": {"agree": 3, "disagree": 0}, "mean_difference": -0.00333, "mean_absolute_difference_as_percent_of_the_mean_size": 1.1, "mean_absolute_difference_in_changes_between_members_as_percent_of_their_mean_size": 3.1}, "r²SCAN-D4 against ωB97M-V": {"on_each_member's_sign": {"agree": 3, "disagree": 0}, "on_each_pair's_order": {"agree": 3, "disagree": 0}, "mean_difference": -0.203, "mean_absolute_difference_as_percent_of_the_mean_size": 10.0, "mean_absolute_difference_in_changes_between_members_as_percent_of_their_mean_size": 4.2}, "B2GP-PLYP-D3(BJ) against ωB97M-V": {"on_each_member's_sign": {"agree": 3, "disagree": 0}, "on_each_pair's_order": {"agree": 3, "disagree": 0}, "mean_difference": -0.0133, "mean_absolute_difference_as_percent_of_the_mean_size": 1.6, "mean_absolute_difference_in_changes_between_members_as_percent_of_their_mean_size": 4.7}, "CCSD(T) against ωB97M-V": {"on_each_member's_sign": {"agree": 3, "disagree": 0}, "on_each_pair's_order": {"agree": 3, "disagree": 0}, "mean_difference": -0.0233, "mean_absolute_difference_as_percent_of_the_mean_size": 2.1, "mean_absolute_difference_in_changes_between_members_as_percent_of_their_mean_size": 4.7}}}]}